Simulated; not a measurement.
{"title": "Y in place of Al, by its depth in H-covered AlN(000-1)", "sort": "surface segregation", "process": "epitaxy on AlN from the vapour, or its doping, pretreatment or contamination", "equation": "Y (deep) + Al (shallow) → Y (shallow) + Al (deep)", "surface": "H-covered AlN(000-1): the face that ends in N. Three top atoms in four bear H.", "series": [{"series": "surface segregation, as the dopant changes (its sublattice: cation sites; crystal: AlN; face: (000-1); cover: H; with one top atom in four uncovered)", "what_changes": "the dopant", "here": "Y"}, {"series": "surface segregation, as the crystal changes (dopant: Y; its sublattice: cation sites; face: (000-1); cover: H; with one top atom in four uncovered)", "what_changes": "the crystal", "here": "AlN"}, {"series": "surface segregation, as the face changes (dopant: Y; its sublattice: cation sites; crystal: AlN; cover: H)", "what_changes": "the face", "here": "(000-1), with one top atom in four uncovered"}], "method": {"slab": "The slab has 10 atomic layers, and was built at the bulk's r²SCAN+rVV10 lattice constants. Its lowest two layers are held, as is the underside's ending of H on three dangling bonds in four and NH₃ on the fourth. The top's reconstruction and cover were chosen, and weren't tested against others. The dopant was relaxed from the lattice's sites. No other form, such as an interstitial, was searched for. For this record DFT relaxed all but the 45 held atoms of the slab's 150 (Al₅₉YN₆₃H₂₇), in a periodic cell of 10.75 by 10.75 Å at 120° (1.00 nm²) that is 27.5 Å high. Any DFT that went into making the slab beforehand, as for its lattice constants, was done in our DFT code, another plane-wave PAW code.", "dft": "Plane-wave PAW DFT in VASP 6.6.1, with a cutoff of 500 eV, a 2×2 mesh of k-points shifted from Γ by 0.5 and 0.5 of a step, Gaussian smearing of 0.02 eV and a dipole correction. The PAW datasets are VASP's Al, H_GW, N_GW_new and Y_sv, whose projectors are applied in real space on slabs. Structures were converged on r²SCAN+rVV10's own forces, to 0.03 eV/Å unless a doubt says otherwise, by our optimiser, in which a learned potential only chooses the next point. Each energy is then a single point from a fresh start, with its total moment held at a whole number. Where a closed shell on a slab had orbitals that polarise easily, or a narrow gap, a start with opposed moments was tried too, and a triplet if that won, if the gap was narrow or, in r²SCAN+rVV10, if one atom had filled and empty levels close together. A molecule with a small gap was tried at other total moments. Other methods began from r²SCAN+rVV10's moments, and on a slab kept an open shell's total. The lowest state is given, and that search can miss a lower one. The values in HSE06-D3(BJ), rev-vdW-DF2 and RPBE are such single points on r²SCAN+rVV10's structures, and not those methods' own minima or saddles. RPBE has no dispersion term, so can put a state that dispersion binds, as it does a large adsorbed molecule, far too high. Short launches in RPBE start each run, seed its spins, and print the charges of r²SCAN+rVV10's orbitals, which they then hold still. Their energies and forces, of which VASP can warn, aren't used.", "search": "Each slab was relaxed by DFT from the built lattice, with no search for rebuilt forms, so a lower form may exist."}, "known_errors": ["This sort of step missed our check against measurements. Against 6 measured segregation enthalpies on Si(001) and Ge(001), r²SCAN+rVV10 was off by 0.29 eV on average (53% of their mean size), and too low in 4. On the same structures the error was 0.30 eV (53%) in HSE06-D3(BJ), 0.26 eV (47%) in rev-vdW-DF2, 0.28 eV (51%) in RPBE. Of 9 differences over 0.3 eV between those cases, r²SCAN+rVV10 had the right sign in 8, and was off by 0.39 eV (72%) on average. The references are all one laboratory's, from growth that may not have reached equilibrium, and no compound was checked. These checks, and any counts of repeated searches, are from calculations in our DFT code, another code. On our DFT code's structures for 81 cases, VASP's barriers and energies differed from that code's by a mean 0.016 eV in r²SCAN+rVV10 (1.4% of their mean size), by 0.009 eV or less in HSE06-D3(BJ) and RPBE (under 1%), and by 0.031 eV in rev-vdW-DF2 (3%). In the 38 quickest of 64 cases that were repeated whole, r²SCAN+rVV10's values differed by a median 0.013 eV (1%). But three of those searches ended with another path or site, and had values up to fourfold, or 1.5 eV, apart.", "In our DFT code, a finer k-mesh moved barriers and reaction energies by under 0.01 eV on average (under 1%), and by 0.17 eV at most.", "Segregation energies can depend more on the k-mesh than that average, where the dopant gives a carrier. A dopant can also give its carrier to the surface's own states, and its energy then needn't have levelled off by the deep reference's layer. Those tests were in our DFT code.", "Energies are electronic ones, extrapolated to no smearing, with no zero-point, thermal or entropy terms and no spin–orbit coupling. They hold for this slab and coverage, and the slab's size wasn't varied for this case."], "doubts": ["Some of these results are doubtful; see the notes after them."], "values": [{"quantity": "segregation energy to the second atomic layer", "definition": "The neutral slab's energy with the Y atom there, less that with it in the sixth atomic layer, so it's negative where the shallower site is favoured. There is one Y atom to 100 Å² of the face, so neither state is the dilute bulk's. Where a layer has several such sites, the lowest counts.", "eV": {"r²SCAN+rVV10": -0.28, "HSE06-D3(BJ)": -0.2, "rev-vdW-DF2": -0.23, "RPBE": -0.31}, "agreement": "The slab's 3 methods with dispersion agree on the sign, and span 0.08 eV, or 29% of r²SCAN+rVV10's value. RPBE, without dispersion, has the same sign as r²SCAN+rVV10."}, {"quantity": "segregation energy to the fourth atomic layer", "definition": "As for the value before, at this site.", "eV": {"r²SCAN+rVV10": -0.35, "HSE06-D3(BJ)": -0.31, "rev-vdW-DF2": -0.33, "RPBE": -0.3}, "agreement": "The slab's 3 methods with dispersion agree on the sign, and span 0.04 eV, or 11% of r²SCAN+rVV10's value. RPBE, without dispersion, has the same sign as r²SCAN+rVV10."}], "notes": ["HSE06-D3(BJ)'s exact exchange is on VASP's coarser grid (PRECFOCK = Fast). "], "states": {"about": "All of these are r²SCAN+rVV10's, unless a key names another method. An atom's number is its place in the cell, and a bonded neighbour is any atom within about 1.3 times the sum of the covalent radii, which at a saddle can be a mere contact. A slab's gap and edges are those of the whole thin slab at its k-points, surface states and underside included, so they aren't the material's own. Those points omit Γ, so they can overstate even the slab's gap, and serve only to compare states. The dipole is the whole cell's, and is positive where its positive end is on top. Bader's charges are from VASP's smooth valence density, in basins that critic2 found, and in tests lay up to 0.23 e from those of our DFT code (about 6% of Si's, and 10% of H's). ", "each": [{"state": "Y in the second atomic layer", "formula": "Al₅₉YN₆₃H₂₇", "forms_relaxed_by_dft": 2, "bonded_neighbours_Å": {"Y15": "N1 2.09, N5 2.21, N3 2.21, N27 2.28"}, "bader_charges_e": {"Y15": 2.0}, "gap_eV": {"r²SCAN+rVV10": 3.35, "HSE06-D3(BJ)": 3.89}, "band_edges_from_the_vacuum_eV": {"r²SCAN+rVV10": {"highest_filled": -4.06, "lowest_empty": -0.7}, "HSE06-D3(BJ)": {"highest_filled": -4.56, "lowest_empty": -0.67}}, "dipole_e_Å": 1.14, "positions_Å": "N1 1.92 -0.21 18.97; N3 -1.27 1.54 19.07; N5 1.99 3.42 19.07; Y15 0.89 1.57 18.62; N27 0.89 1.56 16.34"}, {"state": "Y in the fourth atomic layer", "formula": "Al₅₉YN₆₃H₂₇", "forms_relaxed_by_dft": 2, "bonded_neighbours_Å": {"Y37": "N27 2.18, N35 2.18, N25 2.18, N49 2.22, N1 2.69"}, "bader_charges_e": {"Y37": 1.97}, "gap_eV": {"r²SCAN+rVV10": 3.27, "HSE06-D3(BJ)": 3.72}, "band_edges_from_the_vacuum_eV": {"r²SCAN+rVV10": {"highest_filled": -3.93, "lowest_empty": -0.66}, "HSE06-D3(BJ)": {"highest_filled": -4.43, "lowest_empty": -0.71}}, "dipole_e_Å": 1.21, "positions_Å": "N1 1.79 0.00 18.61; N25 3.89 0.00 16.50; N27 0.74 1.82 16.50; N35 0.74 -1.82 16.50; Y37 1.79 0.00 15.92; N49 1.79 0.00 13.70"}, {"state": "Y in the sixth atomic layer", "formula": "Al₅₉YN₆₃H₂₇", "forms_relaxed_by_dft": 2, "bonded_neighbours_Å": {"Y63": "N49 2.17, N51 2.17, N53 2.17, N75 2.17, N27 2.92"}, "bader_charges_e": {"Y63": 1.96}, "gap_eV": {"r²SCAN+rVV10": 3.33, "HSE06-D3(BJ)": 3.81}, "band_edges_from_the_vacuum_eV": {"r²SCAN+rVV10": {"highest_filled": -4.02, "lowest_empty": -0.69}, "HSE06-D3(BJ)": {"highest_filled": -4.57, "lowest_empty": -0.76}}, "dipole_e_Å": 1.14, "positions_Å": "N27 0.89 1.57 16.30; N49 1.94 -0.25 14.02; N51 -1.18 1.55 13.99; N53 1.94 3.35 13.99; Y63 0.90 1.54 13.38; N75 0.89 1.55 11.21"}]}, "notes_on_the_results": {"doubts": ["The slab is bonded otherwise in the state “Y in the fourth atomic layer” than in “Y in the sixth atomic layer” (N1–Y37 formed), so the energy between them includes that rebuilding."]}, "run_times": ["r²SCAN+rVV10 relaxation in VASP, with the learned potential PET-MAD choosing the steps, 6 runs (150 atoms): 792 to 2,136 s each on 32 vCPUs (AMD EPYC, Intel Xeon).", "r²SCAN+rVV10 single point in VASP, after a rough start in RPBE, 6 runs (150 atoms): 330 to 658 s each on 32 vCPUs (AMD EPYC, Intel Xeon).", "rev-vdW-DF2 single point in VASP, after a rough start in RPBE, 3 runs (150 atoms): 490 to 725 s each on 16 vCPUs (AMD EPYC).", "RPBE single point in VASP, after a rough start in RPBE, 3 runs (150 atoms): 369 to 561 s each on 16 vCPUs (AMD EPYC, Intel Xeon).", "HSE06-D3(BJ) single point in VASP, after a rough start in RPBE, 3 runs (150 atoms): 1,808 to 4,345 s each on 32 vCPUs (AMD EPYC, Intel Xeon)."]}